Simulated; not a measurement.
{"step": "Si–Si + H₂O → Si–OH + H–Si", "site": "a vacancy of O", "place": "6.1 Å into the amorphous SiO₂ from interface 1, the Ga face, (0001), of GaN under SiO₂", "stack": "SiO₂ on the polar faces of GaN", "series": ["the reactions of one O vacancy (at O218, a vacancy of O) in a stack of SiO₂ on the polar faces of GaN, by the reagent", "the step Si–Si + H₂O → Si–OH + H–Si, at the O vacancy of amorphous SiO₂ in a stack of SiO₂ on the polar faces of GaN, by its depth at interface 1, the Ga face, (0001), of GaN under SiO₂"], "model": "The clean cell has 266 atoms and is 11.5 × 11.5 Å in the plane. It repeats 12 Å of GaN and 13 Å of amorphous SiO₂, with no vacuum. In the plane the GaN has r²SCAN's lattice constant (a = 3.184 Å). The film is one small, fully bonded network of about 2.3 g/cm³, which stands in for the glass. Interface 1 has 12 Ga–O bonds to the film. Interface 2 has seven N–Si and four N–Ga bonds to the film, with four Ga atoms in the film beside it. Both faces' bonding was chosen by counting electrons, to fill every bond and to offset the crystal's polarisation. The cell has one threefold Ga atom and three threefold O atoms. The cell is one of 48 networks that were annealed by switching bonds under a model of springs, with six H atoms on chosen sorts of site. The learned potential PET-MAD relaxed the lowest, and r²SCAN chose among eight for a low energy, a clean gap, a small field in the channel and a usual density. The cell was aged until 47 anneals and pushes with PET-MAD proposed nothing that r²SCAN put 0.01 eV lower. r²SCAN then relaxed its atoms and its period. A real interface has many local structures, and this is only one.", "method": "Plane-wave PAW DFT in our DFT code, with waves that fade out about a cutoff of 510 eV and end at 561, the one k-point (¼, ¼, ¼) and 0.01 eV of Gaussian smearing. A model of springs sketched routes for this step, with its possible partners and the sides from which they meet. A learned potential followed those, and proposed 4 routes. The meta-GGA r²SCAN took a single point at each one's top, and relaxed the ends of each, with all atoms free in a fixed lattice. It ran a climbing-image nudged elastic band of five inner images on 3 of them, and the one with about the lowest top is given, with a preference for the named bonds and for low ends. The screened hybrid HSE06 then relaxed that route's ends and band again. The values in the double range-separated hybrid HISS are single points on HSE06's structures. The values in r²SCAN+rVV10 and the GGA RPBE are single points on r²SCAN's structures. The periodic images of each stage's fitted dipole are removed by this study's own model of layered dielectrics. Every functional's start, top and end were solved with a search for lower electronic states. This is one step at one site of one model, and another mechanism can be lower. The energies have no vibrations, tunnelling or temperature.", "known_errors": "Against 10 measured activation energies of H₂'s reaction with dangling bonds and of the H's loss, with zero-point terms, HSE06 was 0.35 eV off on average (16% of their size). That missed our marks, but beat predicting no change between like cases. The others' mean misses were: HISS 0.36 eV (17%), r²SCAN 0.39 eV (18%). At the Si and Ge of a channel, its barriers counted from H₂ in the gas were on average 0.33 eV too low (21%), and its energies to free an H atom 0.48 eV too high (18%). Some of the measured barriers count from H₂ dissolved in the oxide, which could move that first error by 0.1 eV (6%) either way. Those are all in Si, SiGe, SiC or SiO₂, and no other material's, passivant's or step's energy was checked. In 162 cases drawn at random, a wider search from another seed found a top over 0.1 eV lower in r²SCAN for 11, by up to 1.05 eV (65% of its barrier). In 124 cases, VASP's r²SCAN barrier on the same structures differed by 0.01 eV on average (0.9%). A site alone was relaxed once from the clean stack's structure, with no search for lower forms. ", "notes": ["In HSE06 and r²SCAN an atom over 5 Å away moves by over 0.4 Å between the ends, so the energies may include a change in the stack itself.", "The two paths differ in whether Ga137–O151 changes, so some of the functionals' spread may come from that."], "conventions": "The reaction energy is the end's less the start's. Each is this route's own local minimum, with the reactants or the products side by side, and their lowest form can lie well under it. Atoms keep their numbers in the clean stack, but for added ones and the site's own H, which follow those, and z runs across the layers. Each near atom is given in one periodic image, so a bond may cross the cell's edge. An IAO charge is an atom's charge in our DFT code's intrinsic atomic orbitals.", "bonds_in_HSE06": {"broken": ["Ga137–O151", "Ga150–O153", "Si199–Si203", "O267–H269"], "formed": ["Ga144–O154", "Ga150–O243", "Si199–O267", "Si203–H269"]}, "barrier_eV": {"HSE06": 0.86, "HISS": 0.93, "r²SCAN": 0.95, "r²SCAN+rVV10": 0.98, "RPBE": 1.01}, "reverse_barrier_eV": {"HSE06": 3.53, "HISS": 3.77, "r²SCAN": 3.55, "r²SCAN+rVV10": 3.51, "RPBE": 3.49}, "reaction_energy_eV": {"HSE06": -2.66, "HISS": -2.85, "r²SCAN": -2.6, "r²SCAN+rVV10": -2.54, "RPBE": -2.48}, "eV over the neutral site alone and H₂O in the gas": {"start": {"HSE06": 0.05, "HISS": -0.02, "r²SCAN": -0.2, "r²SCAN+rVV10": -0.42, "RPBE": 0.49}, "top": {"HSE06": 0.92, "HISS": 0.9, "r²SCAN": 0.75, "r²SCAN+rVV10": 0.55, "RPBE": 1.5}, "end": {"HSE06": -2.61, "HISS": -2.87, "r²SCAN": -2.8, "r²SCAN+rVV10": -2.96, "RPBE": -1.99}}, "agreement_of_the_functionals": {"spread_of_the_barrier": "0.15 eV, or 17% of HSE06's barrier", "all_give_the_reaction_energy_one_sign": true}, "paths": {"HSE06": {"distance_along_it_angstrom": [0.0, 2.76, 4.7, 6.65, 8.43, 9.9, 11.44], "uncorrected_energy_eV": [0.0, 0.86, -2.25, -2.48, -2.62, -2.44, -2.66], "lengths_angstrom": {"Ga137–O151": [2.09, 2.12, 2.14, 2.28, 2.43, 2.41, 2.45], "Ga144–O154": [3.58, 3.46, 3.33, 2.27, 2.08, 2.09, 2.08], "Ga150–O153": [2.0, 2.04, 2.04, 2.18, 2.96, 2.96, 2.96], "Ga150–O243": [3.25, 3.2, 3.17, 2.99, 2.22, 2.22, 2.23], "Si199–Si203": [2.53, 3.08, 4.03, 4.35, 4.46, 4.52, 4.42], "Si199–O267": [3.06, 1.87, 1.61, 1.61, 1.61, 1.61, 1.61], "Si203–H269": [3.12, 2.21, 1.44, 1.45, 1.45, 1.46, 1.45], "O267–H269": [0.96, 0.99, 2.06, 2.19, 2.18, 2.38, 2.2]}}, "r²SCAN": {"distance_along_it_angstrom": [0.0, 2.79, 5.15, 7.16, 8.85, 10.0, 11.52], "uncorrected_energy_eV": [0.0, 0.95, -2.29, -2.46, -2.46, -2.39, -2.6], "lengths_angstrom": {"Ga144–O154": [3.58, 3.46, 3.23, 2.15, 2.09, 2.09, 2.09], "Ga150–O153": [2.01, 2.04, 2.06, 2.45, 2.97, 2.97, 2.97], "Ga150–O243": [3.25, 3.21, 3.16, 2.85, 2.24, 2.24, 2.24], "Si199–Si203": [2.53, 3.09, 4.18, 4.37, 4.45, 4.52, 4.41], "Si199–O267": [3.1, 1.89, 1.61, 1.61, 1.62, 1.61, 1.61], "Si203–H269": [3.14, 2.19, 1.45, 1.45, 1.45, 1.46, 1.45], "O267–H269": [0.96, 1.0, 2.16, 2.23, 2.19, 2.38, 2.23]}}}, "hydrogen's_vibrations_in_r²SCAN": {"moving_atoms_with_all_others_held": ["H269"], "harmonic_modes_per_cm": {"start": [527, 1133, 3664], "top": [580, 1143, 2921], "end": [826, 862, 2364]}, "note": "The top's unstable mode needs atoms that are held here, so it isn't among these, and the top's zero-point term keeps a mode too many.", "zero_point_energy_to_add_eV": {"barrier": {"H": -0.042, "D": -0.03}, "reverse_barrier": {"H": 0.037, "D": 0.026}, "reaction_energy": {"H": -0.079, "D": -0.056}}}, "rates": {"about": "Estimates as (kT/h) exp(−barrier/kT), with any zero-point term above, and with no entropy or tunnelling. They are for atoms that already lie as at that end, so the supply of a reactant isn't in them. A barrier under 0.15 eV has none, nor has a path with no top between its ends, or an end that is held or that lies over a dip. The isotope ratio is from the harmonic partition functions of the modes above. An error of 0.1 eV is a factor of 18 at 125 °C, and of 6 at 400 °C.", "forward at 125 °C": {"log10_per_second": {"HSE06": 2.6, "HISS": 1.7, "r²SCAN": 1.4, "r²SCAN+rVV10": 1.0, "RPBE": 0.7}, "spread_in_decades": 1.9, "rate_over_that_with_D_for_every_moving_H": 1.5}, "forward at 400 °C": {"log10_per_second": {"HSE06": 7.0, "HISS": 6.5, "r²SCAN": 6.3, "r²SCAN+rVV10": 6.1, "RPBE": 5.9}, "spread_in_decades": 1.1, "rate_over_that_with_D_for_every_moving_H": 1.2}, "reverse at 125 °C": {"log10_per_second": {"HSE06": -32.2, "HISS": -35.3, "r²SCAN": -32.5, "r²SCAN+rVV10": -32.0, "RPBE": -31.7}, "spread_in_decades": 3.6, "rate_over_that_with_D_for_every_moving_H": 0.7}, "reverse at 400 °C": {"log10_per_second": {"HSE06": -13.6, "HISS": -15.4, "r²SCAN": -13.7, "r²SCAN+rVV10": -13.4, "RPBE": -13.3}, "spread_in_decades": 2.1, "rate_over_that_with_D_for_every_moving_H": 0.8}}, "electrons_in_HSE06": {"gap of GaN, eV": 3.21, "start": {"iao_charges": {"O267": -0.77, "H268": 0.39, "H269": 0.39, "Si199": 1.39, "Si203": 1.39}, "localised orbitals over the valence edge of GaN": [{"eV": 0.13, "spin": "both", "filling": 1.0, "largest_shares": {"Si199": 0.22, "Si203": 0.22, "O210": 0.1, "O267": 0.1}}]}, "top": {"iao_charges": {"O267": -0.68, "H268": 0.4, "H269": 0.35, "Si199": 1.63, "Si203": 1.11}, "localised orbitals over the valence edge of GaN": [{"eV": 1.92, "spin": "both", "filling": 1.0, "largest_shares": {"Si203": 0.33, "H269": 0.15, "Si199": 0.09, "O210": 0.07}}]}, "end": {"iao_charges": {"O267": -0.86, "H268": 0.4, "H269": -0.16, "Si199": 1.83, "Si203": 1.56}, "localised orbitals over the valence edge of GaN": [{"eV": -0.76, "spin": "both", "filling": 1.0, "largest_shares": {"O267": 0.2, "H269": 0.17, "O224": 0.06, "O223": 0.04}}]}}, "ends_in_HSE06": {"start": [{"atom": "O267", "bonds_angstrom": {"H268": 0.961, "H269": 0.961}, "bond_angles_degrees": [103.6]}, {"atom": "H268", "bonds_angstrom": {"O267": 0.961}}, {"atom": "H269", "bonds_angstrom": {"O267": 0.961}}, {"atom": "Si199", "bonds_angstrom": {"O210": 1.627, "O258": 1.644, "O237": 1.662, "Si203": 2.529}, "bond_angles_degrees": [97.7, 102.2, 103.8, 111.2, 114.8, 126.3]}, {"atom": "Si203", "bonds_angstrom": {"O223": 1.617, "O224": 1.655, "O235": 1.662, "Si199": 2.529}, "bond_angles_degrees": [100.0, 102.1, 106.6, 107.4, 115.9, 123.6]}], "end": [{"atom": "O267", "bonds_angstrom": {"H268": 0.964, "Si199": 1.608}, "bond_angles_degrees": [120.9]}, {"atom": "H268", "bonds_angstrom": {"O267": 0.964}}, {"atom": "H269", "bonds_angstrom": {"Si203": 1.453}}, {"atom": "Si199", "bonds_angstrom": {"O267": 1.608, "O210": 1.619, "O258": 1.622, "O237": 1.632}, "bond_angles_degrees": [107.8, 108.4, 108.5, 108.9, 109.4, 113.8]}, {"atom": "Si203", "bonds_angstrom": {"H269": 1.453, "O224": 1.635, "O223": 1.635, "O235": 1.646}, "bond_angles_degrees": [107.5, 107.8, 109.2, 110.4, 110.7, 111.2]}]}, "near_atoms_in_HSE06_angstrom": {"start": {"H269": [-0.31, -0.64, -1.45], "O267": [0.24, -1.02, -0.77], "H268": [-0.39, -1.43, -0.17], "Si199": [0.79, 0.07, 2.04], "Si203": [0.39, 1.85, 0.29], "O235": [-1.08, 2.11, -0.45], "O239": [-2.57, -1.0, 0.4], "O223": [1.4, 1.83, -0.98], "O260": [-2.14, -0.6, -2.19], "O258": [1.26, -1.47, 1.77], "O237": [-0.46, -0.13, 3.12], "O221": [-2.32, 1.72, 1.67], "O210": [2.08, 0.76, 2.76], "Si182": [-3.22, -0.5, -1.0], "Si207": [-2.6, 2.13, 0.12], "O224": [0.76, 3.21, 1.16], "O219": [3.02, 0.62, -2.61], "O259": [2.67, -1.98, -2.19], "O227": [2.36, -3.22, 0.07], "Si178": [2.15, 1.97, -2.4], "Si200": [2.51, -2.48, 1.48], "Si177": [-3.54, -1.46, 1.63], "Si201": [-2.13, -1.87, -3.21], "O242": [-1.56, -3.17, -2.48], "O220": [-1.32, -4.02, 0.02], "Si188": [-1.9, 0.0, 3.84], "O226": [0.78, -3.95, -1.79], "O257": [-3.06, -0.78, 3.0], "O215": [3.86, -1.58, 1.49], "Si189": [-0.79, -4.21, -1.52], "O154": [1.19, 2.28, -3.65], "O152": [-1.09, -1.38, -4.38], "Si183": [2.71, 2.03, 3.53], "Si193": [0.59, 3.89, 2.63], "O243": [-3.21, 3.71, -2.68], "O153": [-1.19, 4.37, -4.23], "Ga150": [-2.15, 3.48, -5.74], "Ga144": [3.92, 1.92, -5.94], "O151": [4.64, -5.37, -4.21], "Ga137": [3.09, 5.1, -5.67]}, "top, those over 0.1 Å from the start": {"H269": [0.0, 0.0, 0.0], "O267": [-0.05, -0.86, 0.48], "H268": [-1.02, -1.07, 0.54], "Si199": [0.72, -0.22, 2.06], "Si203": [0.35, 2.17, 0.16], "O235": [-1.14, 2.51, -0.58], "O223": [1.35, 2.33, -1.12], "O258": [1.41, -1.7, 2.24], "O237": [-0.55, -0.25, 3.09], "O221": [-2.26, 1.82, 1.58], "O210": [1.92, 0.72, 2.6], "Si207": [-2.6, 2.28, 0.05], "O224": [0.71, 3.49, 1.11], "O219": [2.87, 0.68, -2.48], "O259": [2.58, -1.92, -2.13], "O227": [2.32, -3.12, 0.13], "Si178": [2.17, 2.14, -2.47], "Si200": [2.61, -2.54, 1.6], "O226": [0.77, -3.92, -1.69], "O257": [-3.15, -0.75, 3.0], "O154": [1.28, 2.4, -3.78], "Si183": [2.64, 1.92, 3.42]}, "end, those over 0.1 Å from the start": {"H269": [0.85, 1.24, 0.01], "O267": [0.31, -0.66, 0.99], "H268": [-0.62, -0.85, 0.83], "Si199": [0.92, -0.72, 2.48], "Si203": [0.52, 2.58, -0.43], "O235": [-1.08, 2.68, -0.83], "O239": [-2.43, -0.98, 0.47], "O223": [1.39, 2.89, -1.77], "O260": [-2.02, -0.55, -2.17], "O258": [1.74, -2.11, 2.65], "O237": [-0.3, -0.74, 3.56], "O221": [-1.83, 1.8, 1.49], "O210": [1.94, 0.51, 2.66], "Si182": [-3.04, -0.45, -0.94], "Si207": [-2.39, 2.3, 0.04], "O224": [0.88, 3.64, 0.77], "O219": [2.8, 0.68, -2.27], "O259": [2.6, -1.92, -2.09], "O227": [2.29, -3.0, 0.2], "Si178": [2.6, 2.24, -2.62], "Si200": [2.88, -2.66, 1.64], "Si177": [-3.46, -1.41, 1.68], "Si201": [-2.06, -1.87, -3.13], "O242": [-1.52, -3.09, -2.25], "O220": [-1.3, -4.07, 0.23], "Si188": [-1.75, -0.16, 3.97], "O226": [0.79, -3.96, -1.59], "O257": [-2.95, -0.71, 3.03], "O215": [4.0, -1.49, 1.55], "Si189": [-0.79, -4.19, -1.32], "O154": [2.32, 2.48, -4.24], "Si183": [2.74, 1.75, 3.35], "Si193": [0.85, 3.98, 2.36], "O243": [-2.75, 3.75, -3.51], "O153": [-0.55, 5.05, -4.02], "Ga150": [-2.36, 3.4, -5.68], "Ga144": [3.67, 1.94, -5.72], "O151": [4.68, -5.21, -4.1], "Ga137": [2.98, 5.05, -5.82]}}, "other_routes_in_r²SCAN": ["Its top lies 0.05 eV over the given one's.", "Its top lies 0.15 eV over the given one's."], "run_times": ["r²SCAN relaxation in our DFT code (266 atoms): 59 s on 16 vCPUs (AMD EPYC).", "r²SCAN single point with a search for lower states in our DFT code, 5 runs (265 to 268 atoms): 203 to 260 s each on 16 vCPUs (AMD EPYC).", "sketches of the reaction's routes from a model of springs: 6 s on 2 vCPUs (AMD EPYC).", "searches for saddles and their ends with a learned potential, and not DFT (268 atoms): 87 s on one shared H100.", "r²SCAN single point in our DFT code, 4 runs (268 atoms): 56 to 86 s each on 16 vCPUs (AMD EPYC, Intel Xeon).", "r²SCAN relaxation of a reaction's end in our DFT code, 9 runs (265 to 268 atoms): 115 to 312 s each on 16 vCPUs (AMD EPYC, Intel Xeon).", "r²SCAN elastic band in our DFT code, 3 runs (268 atoms): 1,974 to 2,994 s each on 16 vCPUs (AMD EPYC).", "HSE06 relaxation in our DFT code (266 atoms): 371 s on 16 vCPUs (AMD EPYC).", "HSE06 single point with a search for lower states in our DFT code, 4 runs (265 to 268 atoms): 37 to 41 s each on one H200.", "HSE06 relaxation of a reaction's end in our DFT code, 2 runs (265 to 268 atoms): 18 s each on one H200.", "HSE06 relaxation of a reaction's end in our DFT code (268 atoms): 22 s on one H100.", "HSE06 elastic band in our DFT code (268 atoms): 164 s on one H200.", "HSE06 single point with a search for lower states in our DFT code (268 atoms): 45 s on one H100.", "HISS single point with a search for lower states in our DFT code, 4 runs (266 to 268 atoms): 54 to 93 s each on one H200.", "HISS single point with a search for lower states in our DFT code (265 atoms): 60 s on one H100.", "RPBE single point with a search for lower states in our DFT code, 5 runs (265 to 268 atoms): 155 to 177 s each on 16 vCPUs (AMD EPYC).", "r²SCAN+rVV10 single point with a search for lower states in our DFT code, 5 runs (265 to 268 atoms): 204 to 279 s each on 16 vCPUs (AMD EPYC).", "r²SCAN displacements of hydrogen in our DFT code, 3 runs (268 atoms): 246 to 284 s each on 16 vCPUs (AMD EPYC)."]}